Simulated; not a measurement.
{"formula": "MnPSe3", "space_group": "R-3", "property": "relaxed structure and ground state", "method": {"name": "PBEsol", "program": "VASP 6.6.1", "in_general": "The crystal is relaxed with density functional theory in VASP, a plane-wave PAW code, using PBEsol, a GGA functional, with spin. DFT starts from a learned potential's guess (PET-MAD or PET-OMat) where that lies near the starting structure, and from the starting structure too where the guess goes far. A few collinear magnetic orders are tried wherever a moment survives, and the relaxation keeps the starting symmetry unless such an order lowers it. All this is at 0 K, for perfectly ordered crystals, without zero-point energy, spin–orbit coupling, a Hubbard U or long-range dispersion forces. VASP gives the energies, forces and stresses, and our own optimiser moves the atoms and the cell, with the stress corrected for the finite cutoff."}, "caution": "Some of these results are doubtful; see the notes after them.", "structure": {"cell": {"a": 6.273, "c": 20.093}, "sites": [["Mn", "6c", 0, 0, 0.1671], ["P", "6c", 0, 0, 0.4448], ["Se", "18f", -0.008, 0.3269, 0.2497]], "relaxed_in": "PBEsol", "starting_structure": "a calculated one from the Materials Project", "before_relaxation": {"space_group": "R-3", "cell": {"a": 6.4, "c": 20.716}, "sites": [["Mn", "6c", 0, 0, 0.1676], ["P", "6c", 0, 0, 0.4464], ["Se", "18f", 0.0017, 0.3378, 0.2488]]}}, "values": {"volume_Å3_per_atom": 22.82, "density_g_per_cm3": 4.7, "formation_energy_eV_per_atom": -0.202, "band_gap_eV": 0.69, "least_direct_gap_eV": 0.88, "magnetic_order": "antiferromagnetic", "net_spin_moment_μB_per_formula_unit": 0.0, "largest_atomic_spin_moment_μB": 4.08}, "notes_on_the_results": {"notes": ["Relaxed MnPSe₃: space group R-3, 10 atoms in the primitive cell, 22.82 Å³ per atom, 4.70 g/cm³", "Neighbours: Mn has 6 Se at 2.66 Å [MnSe₆ octahedron, angles 84 to 96°]. P has 3 Se at 2.21 Å and 1 P at 2.22 Å. Se has 1 P at 2.21 Å and 2 Mn at 2.66 Å. The shortest Mn–Mn distance is 3.62 Å.", "The strongest bonds, judged by their lengths, form layers, and the shortest contact between those is Se–Se at 3.94 Å.", "Formation energy: −0.202 eV per atom, from α-Mn (space group I-43m, taken as ferrimagnetic, unlike the real metal), black P (space group Cmce; measured enthalpies usually start from red P or else from white P, which lies higher) and trigonal Se (space group P3_121).", "Magnetism: undecided, since the states that were compared may fill their orbitals differently. The results here are for the one that ends lowest, which is antiferromagnetic, with no net moment. Spins are opposed in all of the Mn–Mn pairs at 3.62 Å. The spins form alternating (101) layers, 1.8 to 3.5 Å apart. The moments within atomic spheres, whose radii are about 0.4 of each atom's shortest bond and so grow with it, are Mn ±4.08 μB.", "This is the lowest state found from 12 collinear starts. On the structure relaxed from parallel spins, rougher runs with fewer k-points give the states these energies in meV per Mn, by the share of Mn–Mn pairs that are opposed: this order (all at 3.59 Å and all at 6.61 Å), −37; all at 3.59 Å and none at 6.61 Å, −36; 1/3 at 3.59 Å and all at 6.61 Å, −3.0; 1/3 at 3.59 Å and none at 6.61 Å, −1.4; parallel, 0. With each relaxed and with the full k-points, this state lies 68 meV per Mn below parallel spins. The list leaves out further states, from −0.6 up. In the list, the state at 0 is a metal.", "The starting symmetry leaves electrons in a partly filled degenerate level, which this order's lower symmetry splits. Parallel spins weren't found with it split alike, so the difference between the two isn't a coupling of spins alone, and isn't counted as one.", "Band gap (PBEsol): 0.69 eV, indirect, from a point near k = (0.26, −0.13, 0.28) to a point near k = (0.34, 0.3, 0.11). The least direct gap is 0.88 eV, at a point near k = (0.54, −0.24, 0.56). Here k is in the reciprocal axes of the conventional cell."]}, "run_times": {"this_calculation": ["VASP, PBEsol single point, 9 runs (10 atoms, spin-polarised, light settings): from 43 s (25 k-points) to 95 s (128 k-points) on 16 vCPUs, summing to 9.3 min.", "VASP, PBEsol single point, 6 runs (20 atoms, spin-polarised, light settings): from 1.9 min (50 k-points) to 4.4 min (64 k-points) on 32 vCPUs (AMD EPYC), summing to 19 min.", "The learned potential PET-OMat, finite-difference Hessian to precondition DFT's relaxation, 5 runs (10 atoms): 7 to 11 s each on 4 vCPUs (AMD EPYC), summing to 41 s.", "VASP, PBEsol relaxation, 5 runs (10 atoms, spin-polarised): from 3.1 min (100 k-points, 3 steps) to 8.5 min (98 k-points, 9 steps) on 16 vCPUs, summing to 25 min.", "VASP, PBEsol single point with band energies (10 atoms, 100 k-points, bands at 188 k-points, spin-polarised): 6.0 min on 16 vCPUs (AMD EPYC).", "Together these used 21 vCPU-hours."]}}